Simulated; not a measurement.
{"formula": "C18H18CoN4O6", "space_group": "P-1", "property": "Bader charges", "method": {"name": "r²SCAN+rVV10, with Bader's analysis of the density", "program": "our DFT code", "known_error": "In our tests on over 100 crystals, our DFT code's and VASP's mean charges of an element differed by 0.01 e in the median, and by about 0.3 e at most, in perchlorates, where our DFT code's match a calculation with all the electrons."}, "notes": ["Sites are numbered by element in the order of the structure's list, and are given only where an element's atoms differ by 0.05 e or more.", "A Bader charge is not an oxidation state: in a salt it's usually smaller, and in an alloy it also counts how the atoms share the space.", "Our own script averages the atoms' charges, and gives any maximum of the density on a bond between two like atoms of a non-metal or metalloid to those atoms.", "The remaining notes are on the crystal's structure and ground state.", "Without a U, the gap in r²SCAN+rVV10 of a compound with moments on an open d shell can be several times too narrow.", "r²SCAN+rVV10 can choose the wrong magnetic order, or give one to a crystal that really has none."], "caution": "The crystal's structure or ground state is in some doubt; see the notes after the results.", "values": {"mean_charges_e": {"N": -1.33, "H": 0.25, "Co": 1.43, "C": 0.39, "O": -1.26}, "charges_of_unlike_sites_e": {"N1": -1.3, "N2": -1.36, "H1": 0.07, "H2": 0.08, "H3": 0.13, "H4": 0.63, "H5": 0.53, "H6": 0.62, "H7": 0.04, "H8": 0.07, "H9": 0.09, "C1": -0.03, "C2": 0.41, "C3": 1.13, "C4": -0.05, "C5": 0.38, "C6": -0.03, "C7": 0.01, "C8": 1.7, "C9": -0.05}, "mean_basin_volumes_Å3": {"N": 13.3, "H": 5.0, "Co": 9.1, "C": 10.1, "O": 15.7}}, "structure": {"cell": {"a": 6.924, "b": 8.491, "c": 8.762, "alpha": 100.28, "beta": 114.08, "gamma": 102.63}, "sites": [["N", "2i", 0.1316, 0.9855, 0.2565], ["N", "2i", 0.2677, 0.0646, 0.5462], ["H", "2i", 0.073, 0.6468, 0.0837], ["H", "2i", 0.1727, 0.4465, 0.2542], ["H", "2i", 0.1775, 0.2336, 0.3963], ["H", "2i", 0.2839, 0.9818, 0.9103], ["H", "2i", 0.3189, 0.1364, 0.6712], ["H", "2i", 0.3195, 0.8428, 1.0048], ["H", "2i", 0.3297, 0.5375, 0.5772], ["H", "2i", 0.3889, 0.8287, 0.7381], ["H", "2i", 0.405, 0.5452, 0.1263], ["Co", "1a", 0, 0, 0], ["C", "2i", 0.1399, 0.6853, 0.2249], ["C", "2i", 0.1712, 0.8492, 0.3156], ["C", "2i", 0.1908, 0.1096, 0.3979], ["C", "2i", 0.1959, 0.5747, 0.3218], ["C", "2i", 0.2579, 0.8981, 0.4992], ["C", "2i", 0.2842, 0.6261, 0.5049], ["C", "2i", 0.3176, 0.7888, 0.597], ["C", "2i", 0.3515, 0.2809, 1.0027], ["C", "2i", 0.4417, 0.4658, 0.0373], ["O", "2i", 0.2035, 0.8824, 0.9305], ["O", "2i", 0.233, 0.2349, 0.0743], ["O", "2i", 0.3966, 0.1801, 0.9057]], "relaxed_in": "r²SCAN+rVV10", "starting_structure": "a measured one from the Crystallography Open Database"}, "ground_state": {"method": "r²SCAN+rVV10", "program": "our DFT code", "energy_above_hull_meV_per_atom": 161, "magnetic_order": "ferromagnetic", "kind_of_order_is_decided_in_this_method": false}, "notes_on_the_results": {"notes": ["The basins leave out 2% of the cell, where the density is under 0.001 electrons per bohr³.", "The remaining notes are on the crystal's structure and ground state.", "The magnetic order is undecided, since the lowest states are too close to rank with confidence."]}, "run_times": {"this_property": ["Our DFT code, r²SCAN+rVV10 single point with Bader charges (47 atoms, 96 k-points, spin-polarised): 2.4 min on 16 vCPUs (AMD EPYC)."]}}